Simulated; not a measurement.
{"subject": "Si with Sn on 3.12% of the Si sites (1.5×10²¹ cm⁻³)", "series": ["Dopants on 3.12% of the Si sites of Si (1.5×10²¹ cm⁻³)", "Sn in Si"], "host": {"name": "Si", "space_group": "Fd-3m", "conventional_vectors_ang": {"a": [5.444, 0.0, 0.0], "b": [0.0, 5.444, 0.0], "c": [0.0, 0.0, 5.444]}, "about": "Its lattice was relaxed beforehand in our DFT code, with r²SCAN.", "conduction_edge_at": "0.83 of the way from Γ to X", "valence_edge_at": "Γ"}, "cell": {"about": "One neutral dopant in a periodic cell with the undoped lattice, so the dopants form an ordered array, all of them substitutional, with no pairs, clusters or compensating defects. It doesn't show whether so much can be dissolved, or how much of it would be active in a real sample. In particular, one neutral dopant can't form a negative DX centre by taking another's electron.", "formula": "Si31Sn", "nearest_dopants_apart_ang": 9.4, "vectors_ang": [[-5.444, 5.444, 5.444], [5.444, -5.444, 5.444], [5.444, 5.444, -5.444]]}, "structure": {"method": "r²SCAN in VASP 6.6.1 (our patched build), on a k-mesh of 3×3×3, through Γ, with our own optimiser. PBEsol first relaxed 6 starts with no symmetry in a cell of 64 atoms: the dopant on its site, with its neighbours moved out or in, with a bond broken in either of two ways, and shaken. r²SCAN then relaxed the lowest few there, each with the symmetry that it nearly had, and the best once more with no symmetry and a bond stretched. The lowest, and up to three others that might be lower at this concentration, were then relaxed in this cell. A form with less symmetry is taken only if it's lower by about 0.03 eV. In r²SCAN, a dopant whose valence differs from the replaced atom's began with a moment, and unless one is given lost it, or was lower without it. A hybrid's own relaxation, which wasn't run, might trap a carrier that this leaves free.", "site": "Si site, beside 4 Si", "point_group": "-43m", "keeps_the_site's_symmetry": true, "dopant's_move_ang": 0.0, "bonds_ang": ["Si 2.526", "Si 2.526", "Si 2.526", "Si 2.526"], "the_replaced_atom's_bonds_ang": ["Si 2.357", "Si 2.357", "Si 2.357", "Si 2.357"], "atoms_near_the_dopant_ang": ["Sn 0.000 0.000 0.000", "Si -1.458 1.459 1.458", "Si -1.458 -1.458 -1.459", "Si 1.459 -1.458 1.458", "Si 1.459 1.458 -1.459", "Si 0.003 -2.749 2.749", "Si 0.003 2.749 -2.749", "Si -2.749 0.003 2.749", "Si 2.749 2.749 -0.003", "Si 2.749 -0.003 2.749", "Si -2.749 2.749 0.002", "Si -0.003 2.749 2.749", "Si -0.002 -2.749 -2.749", "Si 2.749 0.003 -2.749", "Si 2.749 -2.749 0.002", "Si -2.749 -0.002 -2.749", "Si -2.749 -2.749 -0.003"]}, "lattice_strain": {"method": "r²SCAN in VASP 6.6.1 (our patched build): the doped cell's stress, less the undoped cell's and corrected for the plane waves' cutoff and the forces left on its atoms, over the host's stiffness. This is the strain that would free the cell, to first order, averaged over the dopant's orientations. It includes the free carriers' own effect. The bands below are at the undoped lattice, and the gap's further change is the undoped host's under this strain, in r²SCAN.", "known_error": "Against measured lattices, for 17 dopants in Si, Ge, diamond, GaAs, GaSb and two oxides, the median error in the strain over the dopants' density was 0.25 Å³, or 9%, with every sign right, which passed our check. In those oxides, Nb's in SrTiO₃ was 1% too large, and Sn's in In₂O₃ 37% too small. It has no layered host.", "mean_linear_strain_percent": 0.621, "linear_strain_over_the_dopants'_density_ang3": 4.01, "gap's_further_change_eV": 0.032}, "bands": {"method": "Each method is a self-consistent run in VASP 6.6.1 (our patched build) on the structure above, with a Gaussian smearing of 0.08 eV and no spin–orbit coupling. Our own script unfolds its orbitals by projecting them on the host's Bloch states. A doped cell's band edge is where most of the weight of the host's edge state has gone, so the dopant's own states may lie in the gap beyond it. Where the dopant splits degenerate states, an edge or valley is the mean of those that fold onto one k-point of the cell. Changes are from the same cell with no dopant, and an edge's own shift is against the mean potential at the cores of the host's atoms beyond the dopant's neighbours. A share on an atom is that of the weight within all the atoms' spheres. Carriers count as free where over half of their orbital (or 35%, if that gives a whole number of them) lies on the host's few states nearest the edge, or nearly all on its nearest dozen, and the edge itself holds some. Two filled orbitals that share one such state evenly count as one. The plane waves reach 330 eV, with the PAW files Si_GW and Sn_d. The array folds host states near the conduction edge onto each other, and the dopant's self-consistent potential mixes them. The scattering potential is the root-mean-square matrix element between those that first become nearly level, about 0.13 eV from the edge and 1.15 Å⁻¹ apart, times the cell's volume. Where a second band is nearly level at the same wavevector, the mean includes the element with it too, which may be zero by symmetry. In the Born approximation the rate of scattering between them goes as its square. It isn't a mobility, and says nothing of scattering between other states. It's left out where the dopant mixes them strongly with further levels.", "known_error": "For 11 isovalent dopants in tetrahedral hosts and In₂O₃, HSE06's change of gap, with the lattice free, always had the measured sign, and a median error of 0.02 eV, or 18% (15 to 34% in the meta-GGAs). It missed our check on the differences between one host's dopants. In our tests on F in ZnO and Al in Si, a cutoff of 620 eV with finer grids moved the meta-GGAs' change of gap, Fermi level and mass by at most 1%. For Al in 54 atoms of Si, a finer k-mesh moved HSE06's by 3%, 1% and under 1%. The array's shape matters. For 147 dopants in two shapes of cell, scaled to one concentration, r²SCAN's change of gap differed by a median of 0.012 eV (28% of it), and for one in ten by over 0.04 eV, or more than its own size.", "HSE06, a screened hybrid": {"k_mesh": "2×2×2, shifted off Γ", "spin": "It was run without spin.", "outcome": "It gives no free carriers.", "undoped_gap_eV": 1.142, "gap_change_eV": -0.07, "conduction_edge": {"shift_eV": -0.001, "weight_kept_percent": 98, "on_the_dopant_percent": 4.9}, "valence_edge": {"shift_eV": 0.069, "weight_kept_percent": 96, "on_the_dopant_percent": 8.1}, "gap_between_the_cell's_filled_and_empty_bands_at_the_k_points_run_eV": 1.072, "conduction_band_at_the_level_that_one_electron_for_each_dopant_would_reach": {"slope_over_the_undoped_band's": 1.01, "at_each_pair_of_k_points": [1.01, 1.0, 1.0, 1.01], "with_only_the_seven_nearest_put_down_to_the_array": 1.0, "with_the_array's_own_slowing": 1.0, "weight_kept_percent": 98, "on_the_dopant_percent": 4.6, "mostly_in_its_shell": "p", "on_the_replaced_atom_when_undoped_percent": 3.1}, "scattering_potential_for_electrons_eV_ang3": 15.0}, "r²SCAN, a meta-GGA": {"k_mesh": "6×6×6, shifted off Γ", "spin": "It was run without spin.", "outcome": "It gives no free carriers.", "undoped_gap_eV": 0.779, "gap_change_eV": -0.063, "conduction_edge": {"shift_eV": 0.002, "weight_kept_percent": 98, "on_the_dopant_percent": 4.8}, "valence_edge": {"shift_eV": 0.065, "weight_kept_percent": 96, "on_the_dopant_percent": 8.0}, "gap_between_the_cell's_filled_and_empty_bands_at_the_k_points_run_eV": 0.716, "conduction_band_at_the_level_that_one_electron_for_each_dopant_would_reach": {"slope_over_the_undoped_band's": 1.01, "at_each_pair_of_k_points": [1.01, 1.0, 1.0, 1.01], "with_only_the_seven_nearest_put_down_to_the_array": 1.0, "with_the_array's_own_slowing": 0.99, "weight_kept_percent": 98, "on_the_dopant_percent": 4.4, "mostly_in_its_shell": "p", "on_the_replaced_atom_when_undoped_percent": 3.1}, "scattering_potential_for_electrons_eV_ang3": 15.0}, "TASK, a meta-GGA made for band gaps": {"k_mesh": "6×6×6, shifted off Γ", "spin": "It was run without spin.", "outcome": "It gives no free carriers.", "undoped_gap_eV": 1.024, "gap_change_eV": -0.071, "conduction_edge": {"shift_eV": 0.0, "weight_kept_percent": 98, "on_the_dopant_percent": 4.7}, "valence_edge": {"shift_eV": 0.071, "weight_kept_percent": 96, "on_the_dopant_percent": 7.9}, "gap_between_the_cell's_filled_and_empty_bands_at_the_k_points_run_eV": 0.954, "conduction_band_at_the_level_that_one_electron_for_each_dopant_would_reach": {"slope_over_the_undoped_band's": 1.01, "at_each_pair_of_k_points": [1.01, 1.01, 1.0, 1.01], "with_only_the_seven_nearest_put_down_to_the_array": 1.0, "with_the_array's_own_slowing": 1.0, "weight_kept_percent": 98, "on_the_dopant_percent": 4.4, "mostly_in_its_shell": "p", "on_the_replaced_atom_when_undoped_percent": 3.1}, "scattering_potential_for_electrons_eV_ang3": 19.0}, "LAK, a meta-GGA made for gaps and bonding": {"k_mesh": "6×6×6, shifted off Γ", "spin": "It was run without spin.", "outcome": "It gives no free carriers.", "undoped_gap_eV": 1.137, "gap_change_eV": -0.076, "conduction_edge": {"shift_eV": 0.003, "weight_kept_percent": 98, "on_the_dopant_percent": 4.8}, "valence_edge": {"shift_eV": 0.078, "weight_kept_percent": 95, "on_the_dopant_percent": 8.7}, "gap_between_the_cell's_filled_and_empty_bands_at_the_k_points_run_eV": 1.061, "conduction_band_at_the_level_that_one_electron_for_each_dopant_would_reach": {"slope_over_the_undoped_band's": 1.01, "at_each_pair_of_k_points": [1.01, 1.0, 1.0, 1.01], "with_only_the_seven_nearest_put_down_to_the_array": 1.0, "with_the_array's_own_slowing": 0.99, "weight_kept_percent": 98, "on_the_dopant_percent": 4.5, "mostly_in_its_shell": "p", "on_the_replaced_atom_when_undoped_percent": 3.1}, "scattering_potential_for_electrons_eV_ang3": 14.0}, "agreement": "The methods agree on the number of free carriers. At the undoped lattice the gap narrows in HSE06, r²SCAN, TASK and LAK."}, "run_times": ["PBEsol relaxation of a doped cell in VASP, 6 runs (64 atoms): 213 to 315 s each on 8 vCPUs (AMD EPYC, Intel Xeon).", "r²SCAN relaxation of a doped cell in VASP (64 atoms): 218 s on 16 vCPUs (AMD EPYC).", "r²SCAN relaxation of a doped cell in VASP (64 atoms): 790 s on 32 vCPUs (AMD EPYC).", "r²SCAN relaxation of a doped cell in VASP (32 atoms): 252 s on 8 vCPUs (AMD EPYC).", "r²SCAN stress of the doped cell in VASP (32 atoms): 315 s on 8 vCPUs (AMD EPYC).", "r²SCAN stress of the undoped cell in VASP (32 atoms): 367 s on 8 vCPUs (AMD EPYC).", "r²SCAN bands of the doped cell in VASP (32 atoms): 562 s on 8 vCPUs (AMD EPYC).", "r²SCAN bands of the undoped cell in VASP (32 atoms): 339 s on 8 vCPUs (Intel Xeon).", "TASK bands of the doped cell in VASP (32 atoms): 553 s on 8 vCPUs (AMD EPYC).", "TASK bands of the undoped cell in VASP (32 atoms): 466 s on 8 vCPUs (AMD EPYC).", "LAK bands of the doped cell in VASP (32 atoms): 604 s on 8 vCPUs (AMD EPYC).", "LAK bands of the undoped cell in VASP (32 atoms): 378 s on 8 vCPUs (AMD EPYC).", "HSE06 bands of the doped cell in VASP (32 atoms): 651 s on 16 vCPUs (AMD EPYC).", "HSE06 bands of the undoped cell in VASP (32 atoms): 625 s on 16 vCPUs (Intel Xeon)."]}